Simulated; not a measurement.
{"formula": "Mn4GaC2P", "space_group": "P-6m2", "property": "relaxed structure and formation energy", "method": {"name": "r²SCAN", "program": "dft", "known_error": "On magnetic metals in our tests, it missed measured formation enthalpies by 0.08 eV per atom and volumes by 2% on average. Its competing phases and elements may have used any of our builds. Put on one zero, their energies agreed within 0.13 meV per atom in nine of ten, but about one magnetic run in fifty ended in another state."}, "notes": ["A learned potential took the relaxation's first steps, and DFT finished it. No distortion of lower symmetry was looked for, except any that an order of spins or orbitals brings, so the crystal may be unstable against one.", "The hull is built from a list of measured and predicted phases of these elements, in the same method. Most of those were relaxed by a learned potential and then loosely by DFT, which in a few left the potential's cell as it was.", "In our tests the cohesive energies of 22 transition metals missed by 0.4 eV per atom on average, and a compound carries its elements' errors in proportion.", "The states at the Fermi level are averaged over about 0.1 eV.", "A label such as Mn1 counts that element's sites, in the structure's order.", "Our list of phases has no other structure of this formula, so none was compared.", "r²SCAN can give a metal moments that are too large, or that the real one lacks, and can choose the wrong order."], "structure": {"cell": {"a": 2.98, "c": 11.449}, "sites": [["Mn", "2g", 0, 0, 0.3598], ["Mn", "2h", "1/3", "2/3", 0.1791], ["Ga", "1a", 0, 0, 0], ["C", "2i", "2/3", "1/3", 0.2585], ["P", "1d", "1/3", "2/3", 0.5]], "relaxed_in": "r²SCAN", "before_relaxation": {"source": "a calculated one from the Open Quantum Materials Database", "space_group": "P-6m2", "cell": {"a": 2.942, "c": 11.444}, "sites": [["Mn", "2g", 0, 0, 0.3583], ["Mn", "2h", "1/3", "2/3", 0.178], ["Ga", "1a", 0, 0, 0], ["C", "2i", "2/3", "1/3", 0.2602], ["P", "1d", "1/3", "2/3", 0.5]]}}, "values": {"formation_energy_eV_per_atom": -0.183, "energy_above_hull_meV_per_atom": 111, "cohesive_energy_eV_per_atom": 4.48, "band_gap_eV": 0.0, "states_at_fermi_level_per_eV_per_atom": 0.16, "unenhanced_sommerfeld_coefficient_mJ_per_K2_per_mol_of_atoms": 0.37, "density_g_per_cm3": 6.5, "volume_Å3_per_atom": 11.01, "magnetic_order": "antiferromagnetic", "kind_of_order_is_decided_in_this_method": true, "net_moment_μB_per_formula_unit": 0.0, "dimensions_of_bonding": 3, "is_polar": false, "nearest_neighbours_Å": {"Mn–C": 1.95, "Mn–P": 2.35, "Mn–Ga": 2.68}, "neighbours": {"Mn1": "3 C at 2.08 Å, 3 P at 2.35 Å and 9 Mn (3 at 2.69 and 6 at 2.98 Å) [MnC₃P₃ octahedron, angles 79 to 94°]", "Mn2": "3 C at 1.95 Å, 3 Ga at 2.68 Å and 9 Mn (3 at 2.69 and 6 at 2.98 Å)", "Ga": "6 Mn at 2.68 Å and 6 Ga at 2.98 Å", "C": "6 Mn (3 at 1.95 and 3 at 2.08 Å)", "P": "6 Mn at 2.35 Å"}, "lowest_mixture_of_other_formulas": [{"formula": "Mn2GaC", "space_group": "P6_3/mmc", "share_of_atoms": 0.5, "formation_energy_eV_per_atom": -0.173, "structure_is_by_analogy": true}, {"formula": "Mn2P", "space_group": "Pnma", "share_of_atoms": 0.375, "formation_energy_eV_per_atom": -0.553, "structure_is_by_analogy": true}, {"formula": "C", "share_of_atoms": 0.125}], "energy_above_that_mixture_meV_per_atom": 111}, "notes_on_the_results": {"notes": ["Through its 3 C and 3 P, Mn1 shares a face with 1 Mn, edges with 9 Mn, and corners with 9 Mn (Mn–C/P–Mn 137 to 174°). Through its 3 C, Mn2 shares edges with 3 Mn, and corners with 9 Mn (Mn–C–Mn 100 to 174°). That count leaves out Ga.", "The formation energy is relative to antiferromagnetic δ-Mn (lower in r²SCAN than its usual form), α-Ga, graphite and black P (measured enthalpies usually start from red P or else from white P, which lies higher).", "The Mn₂P in the mixture lies 18 meV per atom below a measured form, which is in space group P-62m (COD 1539073).", "Its electrons could fill whole bands, but these overlap the next by at least 1.10 eV."]}, "run_times": {"relaxation_and_ground_state": ["The learned potential PET-OMat, first guess at the structure, which DFT may not use (8 atoms): 12 s on 4 vCPUs (AMD EPYC).", "r²SCAN single point, 19 runs: from 7 s (8 atoms, 128 k-points, spin-polarised) to 41 s (16 atoms, 338 k-points, spin-polarised, light settings) on 4 vCPUs (Intel Xeon), summing to 7.2 min.", "r²SCAN single point, 10 runs (16 atoms, spin-polarised): from 17 s to 27 s (both of those: 392 k-points, light settings) on 16 vCPUs (Intel Xeon), summing to 3.6 min.", "r²SCAN relaxation, 5 runs (spin-polarised): from 17 s (8 atoms, 676 k-points, 6 steps) to 54 s (16 atoms, 240 k-points, 7 steps) on 16 vCPUs (Intel Xeon), summing to 2.8 min.", "r²SCAN single point with band energies (16 atoms, 867 k-points, bands at 122 k-points, spin-polarised): 64 s on 16 vCPUs (Intel Xeon).", "Together these used 2.5 vCPU-hours."]}}